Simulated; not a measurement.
{"formula": "Ho2Si4CN6", "space_group": "P2_1/c", "property": "point defect", "of": {"defect": "N on Si's site", "site": ["Si", "4e", 0.4957, 0.521, 0.2502]}, "method": {"name": "HSE06 supercell at one k-point, with the atoms held where r²SCAN left them after a search in PBEsol, and corrected for its size", "program": "VASP 6.6.1, with our DFT code for the band gap and the permittivities, and pydefect 0.10.1 for the correction"}, "notes": ["Only the nearest neighbours are listed, so longer bonds may be left out.", "The remaining notes are on the crystal's structure and ground state.", "Ho is calculated as trivalent, with its 4f electrons held in the core, so their moment and levels are left out. Its PAW file is pslibrary's, regenerated with an added f projector that was set by agreement with VASP.", "The gap in r²SCAN is usually too narrow, but the 4f levels that are left out, above all Pr's and Tb's, can really lie inside a wide gap, and make the real one narrower still."], "caution": "Some of these results are doubtful; see the notes after them.", "structure": {"cell": {"a": 5.901, "b": 9.9, "c": 11.839, "beta": 119.6}, "sites": [["Ho", "4e", 0.1552, 0.0877, 0.4175], ["Ho", "4e", 0.1707, 0.0669, 0.9057], ["Si", "4e", 0.1786, 0.2269, 0.6589], ["Si", "4e", 0.2974, 0.7046, 0.8234], ["Si", "4e", 0.3354, 0.7124, 0.5792], ["Si", "4e", 0.4957, 0.521, 0.2502], ["C", "4e", 0.475, 0.7089, 0.247], ["N", "4e", 0.0056, 0.2099, 0.0014], ["N", "4e", 0.021, 0.2388, 0.2466], ["N", "4e", 0.2023, 0.0532, 0.6362], ["N", "4e", 0.2561, 0.5348, 0.7769], ["N", "4e", 0.4409, 0.5445, 0.6009], ["N", "4e", 0.4598, 0.7126, 0.9902]], "relaxed_in": "r²SCAN", "starting_structure": "a calculated one from the Materials Project"}, "values": {"host_band_gap_eV": 4.42, "stable_charges": [1, 0, -1], "further_charges_may_be_stable": true, "transition_levels": [{"charges": "+1/0", "above_valence_band_eV": 2.31, "below_conduction_band_eV": 2.11}, {"charges": "0/-1", "above_valence_band_eV": 2.44, "below_conduction_band_eV": 1.98}]}, "ground_state": {"method": "r²SCAN", "program": "our DFT code", "energy_above_hull_meV_per_atom": 0, "magnetic_order_without_4f_moments": "none"}, "notes_on_the_results": {"notes": ["Charges from +1 to −1 were calculated, in a supercell of 104 atoms whose images lie 11.5 Å apart. There, at one mean-value k-point, away from Γ, VASP relaxed 13 defect structures with PBEsol, and then, with r²SCAN, the best at each charge that the defect held. A relaxation stops, often at its first step in the second functional, once it is predicted to gain under 4 meV more in the first or 8 meV in the second, and that gain is counted. One that runs out of steps may have up to 50 meV left. The size correction (after Kumagai and Oba) uses a static permittivity of 14.0 to 18.9 by axis. Of three sites it is on the one that is lowest at a charge of +1, by 0.35 and 0.56 eV in PBEsol. Its other charges were started only there, and on another site its levels may differ. Of the four sites that Si has, only three were calculated.", "VASP then ran HSE06 on three of the defect's structures and on the perfect cell, with the atoms held. Those are the states that were stable in r²SCAN or might become so, and the hybrid hasn't tested any other charge. The valence-band top is the perfect cell's highest level, moved by r²SCAN's step from its k-point to the true top, and the gap of 4.4 eV is HSE06's by our DFT code. The 4f electrons of Ho are held in the core, so any band edge, level or trapping that they would bring is left out.", "As the Fermi level rises through the gap, the defect's charge seems to go from +1 to 0, then −1. (+1/0) lies 2.31 eV above the valence-band top and 2.11 eV below the conduction-band bottom. (0/−1) lies 2.44 eV above the valence-band top and 1.98 eV below the conduction-band bottom.", "Counting from the valence-band top, the study from r²SCAN's energies, in the same gap, has (+1/0) at 2.25 eV; (0/−1) at 2.47 eV.", "At a charge of +1, it has 3 N at 1.49 Å and 1 C at 1.66 Å, where Si had 3 N at 1.74 Å and 1 C at 1.86 Å. At a charge of 0, with one unpaired electron and 56% of the atoms' spin on one N, it has 2 N at 1.39 Å and 1 C at 1.51 Å, where Si had 3 N at 1.74 Å and 1 C at 1.86 Å (of which 1 N is now 2.57 Å away), and lies 0.5 Å off the site. At a charge of −1, it has 2 N at 1.47 Å and 1 C at 1.59 Å, where Si had 3 N at 1.74 Å and 1 C at 1.86 Å (of which 1 N is now 2.94 Å away), and lies 0.9 Å off the site.", "The study in r²SCAN has these doubts, which the hybrid hasn't tested. A separate search, for the crystal's doping limits, found this defect lower, with a formation energy at the valence-band top of 14.05 eV at a charge of −2, 17.32 eV at −3, 21.44 eV at −4 and 26.67 eV at −5, though perhaps on another site. So a stable charge or a level may be missing or wrong here.", "The charge 0 is stable by only 0.06 eV, which is within this method's error, so it may not be stable at all. HSE06 often makes so wide a gap too narrow, by a few tenths of an eV or, in the widest, by over 2 eV, so levels may lie further from one edge or both than is given, and one just inside the true gap may be missed."], "on_the_method": {"known_error": "This sort of defect wasn't checked systematically, but donors' levels deeper than 0.1 eV were 0.3 eV from measured ones on average, and anion vacancies' 0.5 eV."}}, "run_times": {"this_property": ["Our DFT code, r²SCAN single point (52 atoms, 16 k-points): 12 s on 16 vCPUs (Intel Xeon).", "Our DFT code, HSE06 single point with band energies (52 atoms, 8 k-points, bands at 2 k-points): 5.1 min on 16 vCPUs (Intel Xeon).", "Our DFT code, r²SCAN single point with band energies (52 atoms, 45 k-points, bands at 4 k-points): 22 s on 16 vCPUs (Intel Xeon).", "Our DFT code, r²SCAN DFPT Γ-point phonons, permittivity and Born charges with their ground state (52 atoms, 16 k-points, 72-point k-mesh for the field's response in a reduced basis): 91 min on 16 vCPUs (Intel Xeon).", "pydefect, finite-size charge corrections, 14 runs: 1 to 3 s each on 4 vCPUs, summing to 30 s.", "Its runs, timed or not, include those on the perfect crystal, and the semilocal search for the defect's structures."]}}